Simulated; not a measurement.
{"subject": "A step of wet etching: the Sc–N bond of ScCl₂(H₂O)–NHSc(OH)₂(H₂O), attacked in water by H₃O⁺ (hydrolysis), with 3 further water molecules", "context": "The cluster is a free molecule that stands for one site of ScN, with no lattice to hold it. A metal starts with at most four neighbours here, fewer than it has in many solids, and so may react far more easily than its film. Its levels include its uptake of water, which is taken to be fast, so they aren't like for like with a nonmetal's. It can take up only the case's own few waters, which it shares with any second metal, so it may still have too few. The etchant is met in acid baths. Clusters and etchants are crossed systematically, so this needn't be a workable etch, and one step's rate isn't a film's etch rate.", "cluster_smiles": "[OH][Sc]([OH])(<-[OH2])[NH:2][Sc:1](<-[OH2])([Cl])[Cl]", "etchant_smiles": "[OH3+:3]", "numbered_atoms": "1 is the centre, 2 leaves it, and 3 or an atom like it attacks. Protons on N, O, S and halogens are free to move, so the names are of the starting forms.", "total_charge": 1, "method": {"search": "A learned potential (OrbMol-v2), with a correction for the solvent that we fitted to DFT, searched at random for the complexes, intermediates and saddles, with protons passing directly or by way of the other molecules. It kept only paths on which the named etchant breaks the named bond, though a water may bind the centre too, and which leave the cluster's other bonds whole. So an attack by another of the molecules, on another bond or on a capping group may be faster. It also left out structures with a further bridge to a metal, which can be much lower. Most of that search ran on a quicker network that we taught to copy the potential, which then refined the lowest. A second search tried more of the waters on each metal, and other ways of sharing them and their protons, at the minima and saddles of the likelier paths, and a third did so again at those that then seemed to decide the barrier. DFT converged those that seemed clearly lower, and ωB97M-V chose among them. B3LYP-D4 binds each of a metal's ligands about 10 kJ/mol more weakly than ωB97M-V. That, and its liking for H₃O⁺, were then allowed for in choosing those forms, the paths and the side wells. All structures are closed shells, so no path by way of radicals, or of the solid's own electrons and holes, was searched.", "structures_and_vibrations": "B3LYP-D4 in PySCF, in a C-PCM continuum of water with SMD's radii (but at least 2 Å for metals), then converged the lowest candidates, followed each saddle downhill to both its ends by relaxations in short steps, and gave the vibrations, by differences of its forces. Its basis is def2-SVP on H to F, and def2-TZVP on heavier atoms without the main groups' f functions, with diffuse functions on N, chalcogens and halogens. Every structure, vibration and energy here is from DFT or beyond. ", "energies": "Final energies are single points by PySCF, in the def2-TZVPD basis with density fitting, in SMD's continuum of water at 25 °C, with SMD18's radii for Br and I and at least 2 Å for each metal. Elements past Kr have def2's scalar-relativistic core potentials, and there is no other relativity, no spin–orbit coupling and no counterpoise correction. The second continuum is C-PCM, with 1.2 times the van der Waals radii (1.32 Å for H, and at least 2.4 Å for metals) and no surface tensions. The values in a vacuum are on the same structures. There most ions with two or more negative charges don't bind their last electrons, which only the basis holds in. CCSD(T) is a composite estimate of its basis limit in a vacuum, with ωB97M-V's solvation energy added: Hartree–Fock in quadruple zeta, MP2's correlation extrapolated from triple and quadruple zeta (both by PySCF), and Psi4's DLPNO-CCSD(T) less its local MP2 in triple zeta, with its normal cut-offs, but for a tight one on pairs and looser ones on triples. The bases are jun-cc-pV(n+d)Z for H, B to F and Al to Cl, cc-pwCVnZ for the d block, and aug-cc-pwCVnZ less its highest diffuse shell for the heavier p block, with core potentials from Cu on. The d block's outer cores and the heavier p block's d shells are correlated, and other cores are frozen. On 14 small reactions of ours, the local approximation was 0.014 eV (0.6% of their mean size) from canonical CCSD(T) on average, and at most 0.04 eV (3%), and bound every complex a little too weakly.", "charges_and_bond_orders": "Charges, Wiberg's bond orders (both in intrinsic atomic orbitals) and frontier levels are ωB97M-V's in SMD. Atoms are numbered by their lines in that point's own structure, and angles are in degrees.", "free_energies": "A free energy adds to each method's energy the zero-point and thermal terms of a rigid rotor and harmonic oscillator, with Grimme's free-rotor entropy for soft modes, at 1 mol/L. Each state is the lowest arrangement that was found for it, with no symmetry number or entropy of conformers, so values are for one bond. Changes of conformer and of hydrogen bonds, the moves of protons away from an intermediate's centre or within the reactants' and products' complexes, and a metal's uptake of water are all taken to be fast.", "barriers_and_rates": "The barrier is the largest rise in free energy along the path, from the separate reactants, their complex, or any intermediate that is reached before that rise's top. B3LYP-D4, with estimated thermal terms, judges which minima off the path are so reached. But where such a minimum seemed deep enough to raise the barrier, and its way in lay within about 30 kJ/mol of that top, ωB97M-V at 25 °C settles it for all methods. Every method's barrier is along the path that is lowest by ωB97M-V, which needn't be its own lowest. Rates are Eyring's, with no tunnelling or recrossing. The continuum is that of pure water at 25 °C at every temperature, which is a rough stand-in for a hot or concentrated bath, and its own entropy is counted in the energy. Bringing molecules together costs a gas's entropy here, so a barrier from the separate reactants probably grows too fast with temperature, by roughly 15 kJ/mol in 100 K, and these rates give no reliable activation energy."}, "known_errors": "These calculations missed their check against measurements, in every method. On 31 measured rates of molecules in water, ωB97M-V's barriers are 13 kJ/mol (17%) off on average, which is over a hundredfold in rate. It orders 49 of 53 clearly different pairs of molecules' rates rightly, but its differences are about as far off as the measured ones are large. Against 19 etch rates of Si, Ge and their compounds, each taken as one site's barrier, it's 27 kJ/mol (30%) off, and orders only 16 of 21 clear pairs rightly, so it doesn't predict selectivities. Its 22 activation energies are 30 kJ/mol (51%) too low on average. No molecule tested an oxidation, fluoride's attack on Si, or any bond of Si or Ge but Si–O, and nothing tested HfO₂, ZrO₂, a low-k film or any III–V compound but AlN. For metals, ωB97M-V's barriers are 15 kJ/mol (29%) too low on average for eight exchanges on dissolved Al and Ga. Against nine etch rates of metals' oxides they are 44 (54%) too low, and order only 8 of 14 clear pairs rightly. Water's own path also runs in such a bath, so a barrier above water's doesn't mean that this etchant slows the step. In our own tests, three new searches in place of the one, with an earlier and less thorough way of following them up, moved 102 barriers by 4 kJ/mol (6%) on average, 13 of them by over 10, and by at most 26. Converging and vibrating the structures again in a triple-zeta basis on every atom moved 21 smaller cases' barriers by 1.2 kJ/mol (1.4%) on average, and by at most 4. The forces leave out the grid's response. Adding it, on a finer grid, moved 34 structures' free energies by 0.3 kJ/mol on average (0.4% of a typical barrier), and by at most 3.", "separate_reactants": {"about": "The zero of every level is the cluster alone at 1 mol/L, and the etchant together with its waters at 1 mol/L, each in the continuum. The cluster's form has NH₂(Sc)(Sc) and OH(Sc) in place of the named form's NH(Sc)(Sc) and OH₂(Sc), since none was found that is clearly lower by ωB97M-V. Its metal has taken up no more water there, so the other levels include any that it then binds.", "cluster": {"centre": "Sc6", "centre's_charge": 1.23, "centre's_neighbours": [{"atoms": "Sc6–N5", "group": "NH₂(Sc), which leaves", "length_ang": 2.129, "bond_order": 0.54, "charge": -1.03, "hydrogen_bonds_accepted": 0}, {"atoms": "Sc6–O7", "group": "OH", "length_ang": 1.949, "bond_order": 0.73, "charge": -0.84, "hydrogen_bonds_accepted": 1, "angle_from_the_leaving_atom": 103}, {"atoms": "Sc6–Cl8", "group": "Cl", "length_ang": 2.387, "bond_order": 0.82, "charge": -0.51, "hydrogen_bonds_accepted": 0, "angle_from_the_leaving_atom": 111}, {"atoms": "Sc6–Cl9", "group": "Cl", "length_ang": 2.381, "bond_order": 0.82, "charge": -0.51, "hydrogen_bonds_accepted": 0, "angle_from_the_leaving_atom": 106}], "highest_filled_eV": -10.532, "lowest_empty_eV": 0.423}, "etchant_with_its_waters": {"molecules": "H₃O⁺ + 3 H₂O", "highest_filled_eV": -12.24, "imaginary_modes_counted_as_real_per_cm": ["30i"]}}, "mechanism": "hydrolysis, in which the metal's uptake of water isn't counted as a step of its own", "lowest_path_found": [{"point": "the reactants' complex", "molecules": "Sc₂H₁₆NO₈Cl₂⁺", "free_energy_at_25_C_kJ_per_mol": {"ωB97M-V": -141.4, "PBE0-D3(BJ)": -112.3, "r²SCAN-D4": -124.3, "LC-ωPBE-D3(BJ)": -130.3, "ωB97M-V in C-PCM": -173.7}, "energy_without_thermal_terms_by_ωB97M-V_kJ_per_mol": -216.7, "centre": "Sc6", "centre's_charge": 1.18, "centre's_neighbours": [{"atoms": "Sc6–N5", "group": "NH₂(Sc), which leaves", "length_ang": 2.168, "bond_order": 0.51, "charge": -0.99, "hydrogen_bonds_accepted": 0}, {"atoms": "Sc6–O7", "group": "OH₂", "length_ang": 2.176, "bond_order": 0.34, "charge": -0.73, "hydrogen_bonds_accepted": 0, "angle_from_the_leaving_atom": 86}, {"atoms": "Sc6–Cl8", "group": "Cl", "length_ang": 2.459, "bond_order": 0.71, "charge": -0.56, "hydrogen_bonds_accepted": 0, "angle_from_the_leaving_atom": 95}, {"atoms": "Sc6–Cl9", "group": "Cl", "length_ang": 2.45, "bond_order": 0.73, "charge": -0.55, "hydrogen_bonds_accepted": 0, "angle_from_the_leaving_atom": 97}, {"atoms": "Sc6–O11", "group": "OH₂", "length_ang": 2.248, "bond_order": 0.3, "charge": -0.7, "hydrogen_bonds_accepted": 0, "angle_from_the_leaving_atom": 169}, {"atoms": "Sc6–O13", "group": "OH₂", "length_ang": 2.191, "bond_order": 0.33, "charge": -0.74, "hydrogen_bonds_accepted": 0, "angle_from_the_leaving_atom": 94}]}, {"point": "saddle 1", "what": "Between the two ends of its descents, Sc6–N5 breaks, H17 moves from O4 to O13 and H23 moves from O10 to N5.", "unstable_mode_per_cm": "151i", "that_mode_mostly_changes": ["N5–Sc6", "N5–H23"], "free_energy_at_25_C_kJ_per_mol": {"ωB97M-V": -74.1, "PBE0-D3(BJ)": -53.3, "r²SCAN-D4": -68.1, "LC-ωPBE-D3(BJ)": -64.0, "ωB97M-V in C-PCM": -101.3}, "energy_without_thermal_terms_by_ωB97M-V_kJ_per_mol": -151.9, "centre": "Sc6", "centre's_charge": 1.18, "centre's_neighbours": [{"atoms": "Sc6–N5", "group": "NH₂(Sc), which leaves", "length_ang": 2.995, "bond_order": 0.1, "charge": -1.0, "hydrogen_bonds_accepted": 1}, {"atoms": "Sc6–O7", "group": "OH₂", "length_ang": 2.163, "bond_order": 0.35, "charge": -0.74, "hydrogen_bonds_accepted": 0, "angle_from_the_leaving_atom": 81}, {"atoms": "Sc6–Cl8", "group": "Cl", "length_ang": 2.391, "bond_order": 0.85, "charge": -0.49, "hydrogen_bonds_accepted": 0, "angle_from_the_leaving_atom": 159}, {"atoms": "Sc6–Cl9", "group": "Cl", "length_ang": 2.443, "bond_order": 0.72, "charge": -0.55, "hydrogen_bonds_accepted": 0, "angle_from_the_leaving_atom": 79}, {"atoms": "Sc6–O10", "group": "OH₂", "length_ang": 2.212, "bond_order": 0.3, "charge": -0.76, "hydrogen_bonds_accepted": 0, "angle_from_the_leaving_atom": 59}, {"atoms": "Sc6–O13", "group": "OH", "length_ang": 1.991, "bond_order": 0.66, "charge": -0.85, "hydrogen_bonds_accepted": 1, "angle_from_the_leaving_atom": 95}], "other_changing_bonds": [{"atoms": "O4–H17", "length_ang": 1.031, "bond_order": 0.63}, {"atoms": "N5–H23", "length_ang": 1.664, "bond_order": 0.17}, {"atoms": "O10–H23", "length_ang": 1.029, "bond_order": 0.65}, {"atoms": "O13–H17", "length_ang": 1.518, "bond_order": 0.18}]}, {"point": "the products' complex", "molecules": "ScH₈O₄Cl₂⁺ + ScH₈NO₄", "free_energy_at_25_C_kJ_per_mol": {"ωB97M-V": -179.0, "PBE0-D3(BJ)": -159.0, "r²SCAN-D4": -173.4, "LC-ωPBE-D3(BJ)": -172.9, "ωB97M-V in C-PCM": -213.1}, "energy_without_thermal_terms_by_ωB97M-V_kJ_per_mol": -252.0, "centre": "Sc6", "centre's_charge": 1.19, "centre's_neighbours": [{"atoms": "Sc6–N5", "group": "NH₃(Sc), which leaves", "length_ang": 6.527, "bond_order": 0, "charge": -0.82, "hydrogen_bonds_accepted": 0}, {"atoms": "Sc6–O7", "group": "OH₂", "length_ang": 2.211, "bond_order": 0.33, "charge": -0.69, "hydrogen_bonds_accepted": 0}, {"atoms": "Sc6–Cl8", "group": "Cl", "length_ang": 2.445, "bond_order": 0.74, "charge": -0.55, "hydrogen_bonds_accepted": 0}, {"atoms": "Sc6–Cl9", "group": "Cl", "length_ang": 2.445, "bond_order": 0.74, "charge": -0.55, "hydrogen_bonds_accepted": 0}, {"atoms": "Sc6–O10", "group": "OH₂", "length_ang": 2.116, "bond_order": 0.44, "charge": -0.72, "hydrogen_bonds_accepted": 0}, {"atoms": "Sc6–O12", "group": "OH₂", "length_ang": 2.137, "bond_order": 0.38, "charge": -0.74, "hydrogen_bonds_accepted": 0}, {"atoms": "Sc6–O13", "group": "OH₂", "length_ang": 2.159, "bond_order": 0.37, "charge": -0.72, "hydrogen_bonds_accepted": 0}]}], "barrier": {"at_25_C_kJ_per_mol": {"ωB97M-V": 67.3, "PBE0-D3(BJ)": 59.0, "r²SCAN-D4": 56.3, "LC-ωPBE-D3(BJ)": 66.3, "ωB97M-V in C-PCM": 72.5}, "range_over_the_methods_kJ_per_mol": 16.2, "that_range_as_percent_of_ωB97M-V's_barrier": 24, "by_ωB97M-V_it_runs": "from the reactants' complex to saddle 1", "its_parts_by_ωB97M-V_kJ_per_mol": {"energy_in_a_vacuum": 89.6, "the_continuum": -24.9, "zero_point_energy": -1.6, "thermal_enthalpy": -4.2, "minus_T_times_entropy": 8.4}, "the_same_rise_by_the_structures'_B3LYP-D4_kJ_per_mol": 62.1}, "rates": [{"celsius": 25, "barrier_by_ωB97M-V_kJ_per_mol": 67.3, "log10_of_the_rate_per_second_with_1_mol_per_L_of_etchant": {"ωB97M-V": 1.0, "PBE0-D3(BJ)": 2.5, "r²SCAN-D4": 2.9, "LC-ωPBE-D3(BJ)": 1.2, "ωB97M-V in C-PCM": 0.1}}, {"celsius": 80, "barrier_by_ωB97M-V_kJ_per_mol": 68.8, "log10_of_the_rate_per_second_with_1_mol_per_L_of_etchant": {"ωB97M-V": 2.7, "PBE0-D3(BJ)": 3.9, "r²SCAN-D4": 4.3, "LC-ωPBE-D3(BJ)": 2.8, "ωB97M-V in C-PCM": 1.9}}, {"celsius": 160, "barrier_by_ωB97M-V_kJ_per_mol": 71.3, "log10_of_the_rate_per_second_with_1_mol_per_L_of_etchant": {"ωB97M-V": 4.4, "PBE0-D3(BJ)": 5.4, "r²SCAN-D4": 5.7, "LC-ωPBE-D3(BJ)": 4.5, "ωB97M-V in C-PCM": 3.7}}], "net_reaction": {"about": "That bond's reaction with the neutral reagent, between separate molecules in the continuum with no explicit water, each at 1 mol/L but for water, which is pure. The form of [OH][Sc]([OH])(<-[OH2])[NH][Sc](<-[OH2])([Cl])[Cl] that is used has NH₂(Sc)(Sc) and OH(Sc) in place of the named form's NH(Sc)(Sc) and OH₂(Sc), since none was found that is clearly lower by ωB97M-V. The form of [NH2][Sc]([OH])([OH])<-[OH2] that is used has NH₃(Sc) and OH(Sc) in place of the named form's NH₂(Sc) and OH₂(Sc), since none was found that is clearly lower by ωB97M-V. Against eight measured equilibria, ωB97M-V's net reactions are 28 kJ/mol (109%) too favourable for the four in which HF replaces a borate's OH, and 6 (47%) off on average for the rest.", "smiles": "O + [OH][Sc]([OH])(<-[OH2])[NH][Sc](<-[OH2])([Cl])[Cl] >> [NH2][Sc]([OH])([OH])<-[OH2] + [OH][Sc](<-[OH2])([Cl])[Cl]", "free_energy_at_25_C_kJ_per_mol": {"ωB97M-V": -47.9, "PBE0-D3(BJ)": -40.1, "r²SCAN-D4": -46.1, "LC-ωPBE-D3(BJ)": -44.5, "CCSD(T)": -46.2, "ωB97M-V in C-PCM": -49.7}, "energy_without_thermal_terms_by_ωB97M-V_kJ_per_mol": -17.2}, "starts_in_the_search": 11050, "series": ["MCl₂(H₂O)–NHM(OH)₂(H₂O), in which what changes is the element M", "ScCl₂(H₂O)–NHSc(OH)₂(H₂O) with each etchant"], "structures_ang": {"the separate cluster": ["O -0.447 -0.907 1.750", "Sc -0.114 -1.433 -0.293", "O -1.420 -2.683 -0.954", "O 1.736 -1.859 -0.583", "N -0.425 0.530 -1.182", "Sc 0.366 2.168 -0.075", "O 0.136 1.602 1.776", "Cl -0.816 4.180 -0.576", "Cl 2.656 2.326 -0.706", "H -1.290 -1.116 2.184", "H -1.351 -3.547 -1.381", "H -0.036 0.534 -2.133", "H 2.232 -2.561 -1.023", "H -1.438 0.659 -1.299", "H 0.461 2.026 2.584", "H -0.251 0.081 1.909"], "the reactants' complex": ["O -0.291 0.021 2.210", "Sc 0.485 1.158 0.753", "O 2.575 1.061 1.601", "O -1.226 1.598 -0.179", "N 1.036 -0.569 -0.491", "Sc -0.446 -2.009 -1.148", "O -1.089 -2.044 0.931", "Cl -0.027 -1.698 -3.551", "Cl 0.927 -4.020 -0.876", "O 1.519 2.595 -0.652", "O -2.187 -3.400 -1.451", "O 0.464 2.967 2.101", "O -2.034 -0.515 -1.358", "H -0.816 -1.248 1.518", "H 2.921 1.824 2.091", "H -1.404 2.417 -0.663", "H -0.310 3.094 2.674", "H 1.743 -1.094 0.035", "H -2.019 -2.243 1.118", "H 0.195 -0.213 3.013", "H -2.300 -0.307 -2.267", "H 1.159 2.722 -1.544", "H 2.483 2.560 -0.753", "H -2.064 -4.306 -1.775", "H -3.003 -3.071 -1.860", "H 3.312 0.733 1.061", "H 0.649 3.835 1.706", "H -1.779 0.380 -0.918", "H 1.526 -0.230 -1.325"], "saddle 1": ["O -1.625 -1.852 -1.831", "Sc -0.767 -0.984 0.007", "O 0.075 -3.051 0.241", "O -0.110 -0.570 2.001", "N 1.040 -0.365 -0.911", "Sc 1.631 2.264 0.395", "O -0.307 2.722 -0.449", "Cl 2.379 4.526 0.612", "Cl 3.614 0.990 1.035", "O 2.096 1.928 -1.741", "O -1.811 0.685 -0.225", "O -2.495 -2.074 1.003", "O 0.658 1.853 2.082", "H -0.331 3.026 -1.370", "H 1.033 -3.195 0.302", "H 0.533 -1.154 2.430", "H 0.221 0.400 2.116", "H 1.865 -0.811 -0.498", "H -0.978 1.944 -0.375", "H -0.336 -3.683 0.852", "H -1.207 -2.614 -2.265", "H 3.028 1.837 -1.995", "H 1.722 0.977 -1.621", "H -1.948 -1.273 -2.541", "H -2.741 0.833 -0.006", "H -3.283 -2.272 0.472", "H -2.825 -1.728 1.848", "H -0.130 2.373 2.300", "H 0.996 -0.732 -1.870"], "the products' complex": ["O 1.219 0.852 1.331", "Sc 0.617 -1.074 1.374", "O 0.971 -1.561 -0.509", "O -1.344 -0.674 1.436", "N 0.147 -3.210 2.137", "Sc -1.149 1.823 -1.811", "O 0.055 2.364 -3.585", "Cl -1.700 4.149 -1.299", "Cl -2.999 1.402 -3.353", "O -2.094 1.244 -0.008", "O 2.171 -1.324 2.913", "O 0.772 1.950 -0.884", "O -0.628 -0.259 -2.041", "H -2.023 -1.359 1.514", "H 1.860 -1.647 -0.883", "H 2.462 -2.122 3.383", "H -2.480 1.915 0.575", "H -0.590 -3.641 1.572", "H -0.284 2.247 -4.487", "H 0.963 1.535 0.057", "H -1.299 -0.890 -2.340", "H -1.805 0.437 0.589", "H 0.031 -0.776 -1.452", "H 0.999 2.138 -3.612", "H 2.845 -0.643 3.067", "H 1.200 1.456 2.087", "H 1.322 2.742 -0.976", "H -0.187 -3.227 3.106", "H 0.949 -3.846 2.099"]}, "run_times": ["search by a learned potential (OrbMol-v2) plus a model of solvation (29 atoms): 1,188 s on 32 vCPUs (AMD EPYC).", "convergence of saddles, with the descents to their ends, by B3LYP-D4 in C-PCM water, in PySCF, 2 runs (29 atoms): 1,213 to 1,266 s each on 16 vCPUs (AMD EPYC).", "relaxation of the lowest candidates by B3LYP-D4 in C-PCM water, in PySCF, 4 runs (29 atoms): 287 to 987 s each on 16 vCPUs (AMD EPYC, Intel Xeon).", "search by a learned potential (OrbMol-v2) plus a model of solvation, 10 runs (11 to 29 atoms): 44 to 966 s each on 16 vCPUs (AMD EPYC, Intel Xeon).", "vibrations by B3LYP-D4 in C-PCM water, in PySCF, 4 runs (29 atoms): 922 to 1,962 s each on 32 vCPUs (AMD EPYC, Intel Xeon).", "def2-TZVPD single points in PySCF, in four functionals in SMD water, and in ωB97M-V also in C-PCM and a vacuum, 6 runs (29 atoms): 792 to 1,288 s each on 8 vCPUs (AMD EPYC, Intel Xeon).", "relaxation of the lowest candidates by B3LYP-D4 in C-PCM water, in PySCF (16 atoms): 390 s on 8 vCPUs (AMD EPYC).", "vibrations by B3LYP-D4 in C-PCM water, in PySCF (16 atoms): 499 s on 16 vCPUs (AMD EPYC).", "relaxation of the lowest candidates by B3LYP-D4 in C-PCM water, in PySCF, 4 runs (3 to 13 atoms): 17 to 205 s each on 4 vCPUs (AMD EPYC, Intel Xeon).", "vibrations by B3LYP-D4 in C-PCM water, in PySCF, 4 runs (3 to 13 atoms): 7 to 174 s each on 4 vCPUs (AMD EPYC, Intel Xeon).", "search by a learned potential (OrbMol-v2) plus a model of solvation, 2 runs (3 to 8 atoms): 10 to 201 s each on 4 vCPUs (AMD EPYC).", "def2-TZVPD single points in PySCF, in four functionals in SMD water, and in ωB97M-V also in C-PCM and a vacuum, 5 runs (3 to 16 atoms): 18 to 586 s each on 4 vCPUs (AMD EPYC, Intel Xeon)."]}